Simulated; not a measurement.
{"material": "amorphous Al₀.₉Ta₀.₁O₁.₆ on InGaSb₂", "family": "amorphous insulators on silicon, germanium and other cubic channels", "design": {"channel": "InGaSb2", "host": "Al", "guest": "Ta", "share": 0.1, "nitrogen": 0}, "what": "one periodic stack of amorphous Al₀.₉Ta₀.₁O₁.₆ and InGaSb₂(001), with two interfaces", "formula": "Al67Ga24In24Ta7O130Sb40", "method": "A stack is periodic, with two abrupt interfaces on InGaSb₂(001), and has no native oxide, interlayer, hydrogen or fixed charge. Both of the channel's faces end in Ga and In. The insulator has just enough extra anions to take the electrons of the faces' cut bonds. The channel is an unstrained, ordered cell of eight atoms, and not a random alloy. The insulator was melted and quenched between the faces by the learned potential PET-MAD, with every mass set to 25 u, under restraints that keep the channel whole, its back bonds free of anions, the anions apart and the film unpolarised. Then r²SCAN relaxed it for up to about eight steps at one k-point, with the channel's inner planes held, and lined up the two sides by the potentials at their atoms. The insulator's edges are medians over 6 cells of the glass alone, which PET-MAD quenched and r²SCAN relaxed. They are from PBE0 with 1/ε∞ of exact exchange, in one snapshot of PET-MAD's zero-point and 300 K vibrations. The channel's edges are HSE06's at r²SCAN's lattice, with the valence edge raised as spin–orbit coupling raises r²SCAN's. The code is our DFT code, but for the channel's lattice and spin–orbit shift and the glass's ε∞, which are VASP's.", "check_against_measurements": {"summary": "This method failed its check, against internal photoemission from one group on 12 channels and photoemission from seven groups on silicon. Between channels, a change in the insulator's conduction edge over the channel's valence edge was 0.68 eV off (root mean square), where 0.5 was allowed and predicting no change gives 0.70. A change of insulator was 0.69 eV off for electrons, against 0.64, and 0.87 for holes, against 0.92. Without silica, both were about twice as far off as predicting no change. Against internal photoemission, the conduction edges of insulators other than silica lay 0.5 eV too low on silicon, on average, and 0.5 eV too high on germanium. Barriers for holes were 0.7 eV too high on average, and Al₂O₃'s and HfO₂'s on silicon 0.9 to 2.3 eV too high. Nine of the alloy channels weren't compared, SiGe among them. The channel's gap, which the barrier for electrons subtracts, is unchecked, as are the density, the permittivity and the bonds.", "properties": {}}, "caveats": ["The potential feels no long-range field, and it sets where the ions near the interface end up, and so the interface's dipole. Melting eight pairs again in r²SCAN moved their mean barriers by up to 0.7 eV, and the standard errors leave that out.", "A stack has a gap if r²SCAN gives it over 0.3 eV at its one k-point. The others are averaged in, and the mean is unsound if they are the majority.", "By our own rule, a cell is partly crystallised if its cations' strongest Bragg peak is over half a perfect crystal's. Glassy ones have 0.15 to 0.4 of it, and some lie between.", "The hybrid's gaps of these glasses can miss those of real films by about 2 eV either way. Silica's is 9.9 eV against a measured 8.9 (Afanas'ev and Stesmans, 2000)."], "caution": "Some of these results are doubtful; see the notes after them.", "this_stack": {"electron_barrier_ev": 2.695, "hole_barrier_ev": 4.337, "r2scan_gap_at_one_k_point_ev": 0.566}, "mean_of_all_stacks": {"electron_barrier_ev": 3.207, "hole_barrier_ev": 3.828, "percent_with_a_gap": 100.0}, "partly_crystallised": false, "strongest_bragg_peak_of_the_cations": 0.148, "mean_atom_of_the_channel_faces": {"bonds_to_insulator_anions": 2.0, "bonds_to_insulator_cations": 0.375, "bonds_along_the_face": 0.0, "share_with_under_four_bonds": 0.125}, "largest_force_left_ev_angstrom": 0.086, "quench_ps": 13.8, "structure_from_learned_potential": {"lattice_angstrom": [[12.697, 0.0, 0.0], [0.0, 12.697, 0.0], [0.0, 0.0, 33.646]], "sites_fractional": [["Ga", 0.9746, 0.9802, 0.4728], ["In", 0.2847, 0.2804, 0.4674], ["Ga", 0.9499, 0.4549, 0.4619], ["In", 0.2404, 0.7868, 0.4767], ["Ga", 0.5254, 0.0273, 0.4611], ["In", 0.7582, 0.2386, 0.4617], ["Ga", 0.4923, 0.4871, 0.4563], ["In", 0.7792, 0.7983, 0.4985], ["Sb", 0.1178, 0.3769, 0.424], ["Sb", 0.3811, 0.1268, 0.4194], ["Sb", 0.0972, 0.8638, 0.4221], ["Sb", 0.3735, 0.6389, 0.4278], ["Sb", 0.6223, 0.3661, 0.4157], ["Sb", 0.8983, 0.1184, 0.4199], ["Sb", 0.6287, 0.8639, 0.4313], ["Sb", 0.8706, 0.6364, 0.4343], ["Ga", 0.0068, 0.2517, 0.3758], ["In", 0.2403, 0.9915, 0.3785], ["Ga", 0.9911, 0.7368, 0.3769], ["In", 0.2523, 0.5071, 0.3782], ["Ga", 0.4985, 0.2459, 0.3737], ["In", 0.7494, 0.9957, 0.3788], ["Ga", 0.5007, 0.7487, 0.3797], ["In", 0.7546, 0.5082, 0.378], ["Sb", 0.1164, 0.125, 0.3302], ["Sb", 0.3836, 0.375, 0.3302], ["Sb", 0.1164, 0.625, 0.3302], ["Sb", 0.3836, 0.875, 0.3302], ["Sb", 0.6164, 0.125, 0.3302], ["Sb", 0.8836, 0.375, 0.3302], ["Sb", 0.6164, 0.625, 0.3302], ["Sb", 0.8836, 0.875, 0.3302], ["Ga", 0.0, 0.0, 0.283], ["In", 0.25, 0.25, 0.283], ["Ga", 0.0, 0.5, 0.283], ["In", 0.25, 0.75, 0.283], ["Ga", 0.5, 0.0, 0.283], ["In", 0.75, 0.25, 0.283], ["Ga", 0.5, 0.5, 0.283], ["In", 0.75, 0.75, 0.283], ["Sb", 0.1164, 0.375, 0.2359], ["Sb", 0.3836, 0.125, 0.2359], ["Sb", 0.1164, 0.875, 0.2359], ["Sb", 0.3836, 0.625, 0.2359], ["Sb", 0.6164, 0.375, 0.2359], ["Sb", 0.8836, 0.125, 0.2359], ["Sb", 0.6164, 0.875, 0.2359], ["Sb", 0.8836, 0.625, 0.2359], ["Ga", 0.0, 0.25, 0.1887], ["In", 0.25, 0.0, 0.1887], ["Ga", 0.0, 0.75, 0.1887], ["In", 0.25, 0.5, 0.1887], ["Ga", 0.5, 0.25, 0.1887], ["In", 0.75, 0.0, 0.1887], ["Ga", 0.5, 0.75, 0.1887], ["In", 0.75, 0.5, 0.1887], ["Sb", 0.1164, 0.125, 0.1415], ["Sb", 0.3836, 0.375, 0.1415], ["Sb", 0.1164, 0.625, 0.1415], ["Sb", 0.3836, 0.875, 0.1415], ["Sb", 0.6164, 0.125, 0.1415], ["Sb", 0.8836, 0.375, 0.1415], ["Sb", 0.6164, 0.625, 0.1415], ["Sb", 0.8836, 0.875, 0.1415], ["Ga", 0.0178, 0.9837, 0.0957], ["In", 0.2411, 0.2612, 0.095], ["Ga", 0.9941, 0.5138, 0.0934], ["In", 0.2508, 0.7504, 0.0906], ["Ga", 0.5009, 0.001, 0.0971], ["In", 0.7456, 0.2545, 0.0948], ["Ga", 0.4949, 0.5125, 0.0909], ["In", 0.7523, 0.7458, 0.0922], ["Sb", 0.1202, 0.3986, 0.0499], ["Sb", 0.3785, 0.1247, 0.0529], ["Sb", 0.1047, 0.8564, 0.0409], ["Sb", 0.3866, 0.6374, 0.036], ["Sb", 0.6135, 0.3808, 0.0466], ["Sb", 0.894, 0.1186, 0.0601], ["Sb", 0.6245, 0.8911, 0.0491], ["Sb", 0.8692, 0.6189, 0.0388], ["Ga", 0.0072, 0.2468, 0.018], ["In", 0.271, 0.9732, 0.0098], ["Ga", 0.9048, 0.7572, 0.9765], ["In", 0.2608, 0.4832, 0.9919], ["Ga", 0.5187, 0.219, 0.0103], ["In", 0.7546, 0.0347, 0.0061], ["Ga", 0.4924, 0.8094, 0.9973], ["In", 0.7876, 0.4251, 0.9942], ["O", 0.4026, 0.3853, 0.4872], ["O", 0.0064, 0.195, 0.6421], ["O", 0.0785, 0.5493, 0.8791], ["Al", 0.5043, 0.3904, 0.523], ["O", 0.1287, 0.395, 0.7812], ["O", 0.2953, 0.9782, 0.6368], ["O", 0.5679, 0.2612, 0.8163], ["O", 0.4327, 0.1835, 0.6918], ["O", 0.3106, 0.0591, 0.5582], ["Al", 0.5934, 0.1275, 0.5261], ["O", 0.6639, 0.1741, 0.9973], ["O", 0.3049, 0.9817, 0.808], ["Al", 0.8299, 0.0621, 0.544], ["O", 0.8496, 0.1845, 0.5905], ["Al", 0.1505, 0.1586, 0.7219], ["O", 0.2376, 0.7919, 0.8433], ["Al", 0.9673, 0.8643, 0.7021], ["O", 0.1536, 0.4708, 0.5577], ["O", 0.411, 0.8234, 0.8993], ["O", 0.3798, 0.8543, 0.5669], ["Al", 0.2775, 0.1116, 0.883], ["O", 0.7942, 0.5488, 0.8854], ["O", 0.1562, 0.185, 0.7735], ["Al", 0.9593, 0.9597, 0.7943], ["Al", 0.2555, 0.7722, 0.5749], ["O", 0.4825, 0.5443, 0.6481], ["O", 0.1364, 0.114, 0.5869], ["Al", 0.2152, 0.394, 0.5954], ["O", 0.8378, 0.8229, 0.6891], ["O", 0.3719, 0.6404, 0.8731], ["Al", 0.7423, 0.1805, 0.6247], ["O", 0.0212, 0.1571, 0.8532], ["O", 0.6638, 0.1915, 0.6712], ["O", 0.2419, 0.1739, 0.8369], ["Al", 0.9291, 0.9976, 0.9406], ["O", 0.3906, 0.3986, 0.7056], ["Al", 0.1153, 0.199, 0.9428], ["O", 0.9395, 0.9721, 0.6671], ["O", 0.9919, 0.5753, 0.5612], ["Al", 0.2526, 0.6926, 0.8054], ["O", 0.9753, 0.6768, 0.9361], ["O", 0.546, 0.2573, 0.5395], ["Al", 0.0535, 0.031, 0.8765], ["Al", 0.1004, 0.4994, 0.8257], ["O", 0.483, 0.8893, 0.7624], ["Al", 0.201, 0.9237, 0.8359], ["Al", 0.5147, 0.3521, 0.8483], ["O", 0.8528, 0.8887, 0.8168], ["O", 0.0787, 0.9549, 0.5073], ["Al", 0.4692, 0.7781, 0.598], ["Al", 0.3798, 0.9613, 0.5317], ["O", 0.0025, 0.4027, 0.6987], ["O", 0.5872, 0.2882, 0.7322], ["Al", 0.1209, 0.4173, 0.7295], ["O", 0.0615, 0.3244, 0.928], ["O", 0.7538, 0.716, 0.8426], ["Al", 0.8627, 0.5963, 0.9258], ["Ta", 0.1766, 0.6994, 0.7152], ["Al", 0.5513, 0.3004, 0.5901], ["O", 0.6342, 0.4235, 0.8646], ["Ta", 0.4458, 0.2801, 0.7319], ["Al", 0.828, 0.3211, 0.7843], ["O", 0.9895, 0.5485, 0.7983], ["O", 0.8985, 0.2936, 0.9837], ["O", 0.6856, 0.5283, 0.6037], ["Al", 0.8318, 0.93, 0.8655], ["O", 0.6536, 0.1929, 0.9006], ["O", 0.8744, 0.3665, 0.4927], ["O", 0.1918, 0.9998, 0.8809], ["Al", 0.1278, 0.6092, 0.5586], ["Ta", 0.5177, 0.7316, 0.7768], ["O", 0.517, 0.67, 0.7249], ["O", 0.8536, 0.5886, 0.7059], ["Al", 0.6308, 0.0111, 0.601], ["O", 0.8184, 0.1846, 0.5173], ["O", 0.4973, 0.0282, 0.5182], ["O", 0.8664, 0.7202, 0.768], ["O", 0.3423, 0.905, 0.4875], ["Al", 0.7051, 0.0473, 0.906], ["Al", 0.0135, 0.4263, 0.5752], ["O", 0.3978, 0.9141, 0.9756], ["O", 0.7767, 0.2802, 0.8302], ["O", 0.2692, 0.077, 0.7357], ["O", 0.842, 0.4269, 0.7495], ["O", 0.6445, 0.9189, 0.6913], ["Al", 0.7676, 0.4171, 0.6103], ["O", 0.686, 0.3032, 0.6027], ["O", 0.3593, 0.6843, 0.5973], ["O", 0.2755, 0.4269, 0.8926], ["O", 0.4849, 0.3153, 0.6363], ["Ta", 0.8689, 0.5755, 0.7701], ["O", 0.4001, 0.1933, 0.7762], ["O", 0.5101, 0.2235, 0.9549], ["O", 0.1597, 0.7239, 0.7685], ["O", 0.2956, 0.4702, 0.6281], ["O", 0.1942, 0.7296, 0.9227], ["Al", 0.6763, 0.7785, 0.9221], ["Al", 0.0159, 0.0828, 0.673], ["O", 0.4251, 0.4419, 0.8315], ["O", 0.5704, 0.8295, 0.9506], ["O", 0.1517, 0.5507, 0.7176], ["Al", 0.7746, 0.7844, 0.7985], ["O", 0.7423, 0.0307, 0.6322], ["O", 0.7281, 0.894, 0.897], ["O", 0.5036, 0.4314, 0.5741], ["O", 0.789, 0.0611, 0.7147], ["Al", 0.0386, 0.9156, 0.5546], ["O", 0.1663, 0.8878, 0.5793], ["O", 0.0024, 0.1495, 0.7193], ["Al", 0.6866, 0.1712, 0.7234], ["O", 0.868, 0.4091, 0.5743], ["O", 0.7157, 0.3557, 0.9396], ["Al", 0.294, 0.7512, 0.891], ["Al", 0.7295, 0.3212, 0.8816], ["O", 0.3696, 0.7001, 0.7803], ["O", 0.1504, 0.0624, 0.6807], ["O", 0.6887, 0.7214, 0.6498], ["O", 0.6045, 0.6816, 0.8932], ["O", 0.2406, 0.2098, 0.9181], ["Al", 0.8742, 0.1803, 0.8465], ["O", 0.2514, 0.8407, 0.7061], ["Al", 0.2786, 0.6108, 0.6292], ["O", 0.1098, 0.3743, 0.8535], ["O", 0.2827, 0.2845, 0.5823], ["O", 0.5772, 0.4878, 0.5002], ["O", 0.864, 0.2752, 0.8931], ["O", 0.8153, 0.3974, 0.6571], ["O", 0.9546, 0.0302, 0.5685], ["Al", 0.5332, 0.145, 0.7964], ["Al", 0.5026, 0.1498, 0.9079], ["O", 0.5061, 0.0443, 0.8277], ["O", 0.8553, 0.6621, 0.6213], ["O", 0.4764, 0.7694, 0.6531], ["O", 0.1688, 0.6642, 0.6047], ["O", 0.5685, 0.6795, 0.5849], ["Al", 0.6513, 0.2407, 0.9515], ["Al", 0.0578, 0.3139, 0.6632], ["O", 0.8942, 0.4745, 0.9471], ["O", 0.2008, 0.2053, 0.5073], ["Al", 0.4636, 0.9327, 0.9273], ["Al", 0.2244, 0.0068, 0.5949], ["Al", 0.4476, 0.6568, 0.6812], ["Al", 0.4415, 0.9355, 0.8104], ["Al", 0.9992, 0.1609, 0.5886], ["O", 0.9585, 0.2857, 0.7991], ["O", 0.9166, 0.8982, 0.9758], ["O", 0.6294, 0.1305, 0.476], ["O", 0.4399, 0.9803, 0.6945], ["O", 0.1617, 0.2931, 0.7005], ["Al", 0.5479, 0.9666, 0.7266], ["O", 0.0876, 0.3892, 0.6206], ["O", 0.5537, 0.6356, 0.8212], ["Al", 0.6006, 0.8268, 0.6565], ["Al", 0.3389, 0.3208, 0.9193], ["O", 0.7973, 0.0672, 0.8652], ["Al", 0.8173, 0.6941, 0.6711], ["Ta", 0.0952, 0.2611, 0.8174], ["O", 0.1485, 0.5189, 0.9482], ["O", 0.9504, 0.9407, 0.892], ["Ta", 0.6842, 0.5859, 0.8518], ["O", 0.4427, 0.271, 0.8864], ["O", 0.5721, 0.0251, 0.92], ["O", 0.6584, 0.7873, 0.7728], ["Al", 0.2335, 0.1798, 0.555], ["Al", 0.922, 0.3395, 0.9344], ["O", 0.1174, 0.1817, 0.9932], ["O", 0.3051, 0.6492, 0.6791], ["O", 0.2261, 0.564, 0.8235], ["Al", 0.1019, 0.6318, 0.9224], ["O", 0.6877, 0.0521, 0.5552], ["Al", 0.4099, 0.4239, 0.6547], ["Al", 0.7119, 0.6692, 0.599], ["Al", 0.5296, 0.1917, 0.6555], ["O", 0.0363, 0.0867, 0.9277], ["O", 0.3919, 0.0581, 0.9045], ["Al", 0.1342, 0.4325, 0.9044], ["Al", 0.3307, 0.5122, 0.8551], ["O", 0.7543, 0.5425, 0.8021], ["Al", 0.2808, 0.1177, 0.7886], ["O", 0.5914, 0.0879, 0.7501], ["O", 0.2051, 0.7033, 0.5311], ["O", 0.7799, 0.7101, 0.5536], ["O", 0.0697, 0.9569, 0.8257], ["Al", 0.7876, 0.962, 0.6778], ["Al", 0.9118, 0.6871, 0.574], ["Al", 0.8862, 0.1201, 0.7459], ["O", 0.4859, 0.8175, 0.83], ["O", 0.5776, 0.8867, 0.6081], ["O", 0.0106, 0.2823, 0.5579], ["O", 0.8472, 0.9556, 0.5046], ["O", 0.7941, 0.228, 0.7486], ["O", 0.054, 0.7569, 0.694], ["O", 0.9802, 0.933, 0.7455], ["Al", 0.4884, 0.7207, 0.867], ["O", 0.7807, 0.7052, 0.9453], ["O", 0.979, 0.7944, 0.5583], ["Al", 0.5465, 0.5467, 0.5994], ["O", 0.346, 0.366, 0.9674], ["Al", 0.8775, 0.2953, 0.5409], ["Al", 0.8716, 0.4479, 0.6981], ["O", 0.9013, 0.087, 0.796], ["O", 0.8007, 0.0568, 0.9459], ["Ta", 0.2931, 0.9754, 0.6919], ["O", 0.5586, 0.133, 0.6089]]}, "structure_after_r2scan": {"lattice_angstrom": [[12.697, 0.0, 0.0], [0.0, 12.697, 0.0], [0.0, 0.0, 33.646]], "sites_fractional": [["Ga", 0.961, 0.9794, 0.475], ["In", 0.2723, 0.2726, 0.4694], ["Ga", 0.9502, 0.4571, 0.4599], ["In", 0.2282, 0.7758, 0.4777], ["Ga", 0.5143, 0.0186, 0.462], ["In", 0.7415, 0.2283, 0.4623], ["Ga", 0.4812, 0.4809, 0.4607], ["In", 0.7779, 0.7951, 0.5012], ["Sb", 0.1163, 0.3748, 0.4235], ["Sb", 0.3758, 0.1255, 0.4204], ["Sb", 0.0887, 0.8635, 0.4233], ["Sb", 0.371, 0.6367, 0.4298], ["Sb", 0.6133, 0.3663, 0.4183], ["Sb", 0.8933, 0.1204, 0.4217], ["Sb", 0.6257, 0.8607, 0.4332], ["Sb", 0.8685, 0.6376, 0.4344], ["Ga", 0.0043, 0.2503, 0.3756], ["In", 0.2372, 0.9886, 0.3794], ["Ga", 0.9895, 0.7363, 0.3764], ["In", 0.2516, 0.5063, 0.3783], ["Ga", 0.4951, 0.2434, 0.3741], ["In", 0.7471, 0.9927, 0.3799], ["Ga", 0.4988, 0.7465, 0.3802], ["In", 0.7504, 0.5044, 0.379], ["Sb", 0.1164, 0.125, 0.3302], ["Sb", 0.3836, 0.375, 0.3302], ["Sb", 0.1164, 0.625, 0.3302], ["Sb", 0.3836, 0.875, 0.3302], ["Sb", 0.6164, 0.125, 0.3302], ["Sb", 0.8836, 0.375, 0.3302], ["Sb", 0.6164, 0.625, 0.3302], ["Sb", 0.8836, 0.875, 0.3302], ["Ga", 0.0, 0.0, 0.283], ["In", 0.25, 0.25, 0.283], ["Ga", 0.0, 0.5, 0.283], ["In", 0.25, 0.75, 0.283], ["Ga", 0.5, 0.0, 0.283], ["In", 0.75, 0.25, 0.283], ["Ga", 0.5, 0.5, 0.283], ["In", 0.75, 0.75, 0.283], ["Sb", 0.1164, 0.375, 0.2359], ["Sb", 0.3836, 0.125, 0.2359], ["Sb", 0.1164, 0.875, 0.2359], ["Sb", 0.3836, 0.625, 0.2359], ["Sb", 0.6164, 0.375, 0.2359], ["Sb", 0.8836, 0.125, 0.2359], ["Sb", 0.6164, 0.875, 0.2359], ["Sb", 0.8836, 0.625, 0.2359], ["Ga", 0.0, 0.25, 0.1887], ["In", 0.25, 0.0, 0.1887], ["Ga", 0.0, 0.75, 0.1887], ["In", 0.25, 0.5, 0.1887], ["Ga", 0.5, 0.25, 0.1887], ["In", 0.75, 0.0, 0.1887], ["Ga", 0.5, 0.75, 0.1887], ["In", 0.75, 0.5, 0.1887], ["Sb", 0.1164, 0.125, 0.1415], ["Sb", 0.3836, 0.375, 0.1415], ["Sb", 0.1164, 0.625, 0.1415], ["Sb", 0.3836, 0.875, 0.1415], ["Sb", 0.6164, 0.125, 0.1415], ["Sb", 0.8836, 0.375, 0.1415], ["Sb", 0.6164, 0.625, 0.1415], ["Sb", 0.8836, 0.875, 0.1415], ["Ga", 0.0141, 0.9863, 0.0954], ["In", 0.2397, 0.2615, 0.0952], ["Ga", 0.9935, 0.5142, 0.0935], ["In", 0.2497, 0.7511, 0.0901], ["Ga", 0.4981, 0.0026, 0.0968], ["In", 0.7424, 0.2565, 0.0952], ["Ga", 0.4949, 0.5131, 0.0908], ["In", 0.7507, 0.7463, 0.0921], ["Sb", 0.1169, 0.3973, 0.0497], ["Sb", 0.372, 0.1219, 0.052], ["Sb", 0.0977, 0.854, 0.0413], ["Sb", 0.3849, 0.6354, 0.0356], ["Sb", 0.6078, 0.3779, 0.0453], ["Sb", 0.8885, 0.1195, 0.0592], ["Sb", 0.6217, 0.8915, 0.0489], ["Sb", 0.8647, 0.6148, 0.0386], ["Ga", 0.002, 0.2478, 0.0175], ["In", 0.2653, 0.9676, 0.0099], ["Ga", 0.8999, 0.7512, 0.9766], ["In", 0.2591, 0.4806, 0.992], ["Ga", 0.5077, 0.219, 0.0088], ["In", 0.7462, 0.0371, 0.0061], ["Ga", 0.49, 0.8056, 0.998], ["In", 0.7807, 0.4211, 0.993], ["O", 0.3897, 0.3785, 0.49], ["O", 0.995, 0.188, 0.6439], ["O", 0.0705, 0.5404, 0.8797], ["Al", 0.4887, 0.3805, 0.5269], ["O", 0.1096, 0.3908, 0.7823], ["O", 0.278, 0.9539, 0.6389], ["O", 0.5405, 0.2733, 0.8027], ["O", 0.4345, 0.1882, 0.7025], ["O", 0.2987, 0.0477, 0.5618], ["Al", 0.577, 0.1199, 0.5277], ["O", 0.6524, 0.1722, 0.9954], ["O", 0.3032, 0.9788, 0.8127], ["Al", 0.8163, 0.0642, 0.5485], ["O", 0.8379, 0.1644, 0.594], ["Al", 0.1444, 0.1534, 0.7229], ["O", 0.2288, 0.785, 0.8449], ["Al", 0.9573, 0.8558, 0.7024], ["O", 0.1446, 0.4608, 0.5608], ["O", 0.4029, 0.8158, 0.901], ["O", 0.3664, 0.843, 0.5682], ["Al", 0.2699, 0.104, 0.8842], ["O", 0.7824, 0.5424, 0.8857], ["O", 0.154, 0.1904, 0.7739], ["Al", 0.9556, 0.9501, 0.7952], ["Al", 0.2422, 0.7622, 0.5768], ["O", 0.4713, 0.536, 0.6517], ["O", 0.1245, 0.1039, 0.5898], ["Al", 0.2049, 0.3844, 0.599], ["O", 0.8275, 0.8155, 0.689], ["O", 0.3637, 0.6338, 0.8736], ["Al", 0.7303, 0.1691, 0.6266], ["O", 0.0147, 0.15, 0.8546], ["O", 0.6554, 0.1794, 0.6728], ["O", 0.2292, 0.1654, 0.8385], ["Al", 0.9231, 0.993, 0.9415], ["O", 0.3952, 0.3978, 0.7132], ["Al", 0.1106, 0.1944, 0.9433], ["O", 0.9338, 0.9644, 0.6681], ["O", 0.9815, 0.5661, 0.5637], ["Al", 0.242, 0.6876, 0.8063], ["O", 0.9683, 0.6707, 0.9359], ["O", 0.5278, 0.2466, 0.5428], ["Al", 0.0472, 0.0253, 0.8777], ["Al", 0.0894, 0.4923, 0.8258], ["O", 0.475, 0.8918, 0.765], ["Al", 0.1965, 0.9176, 0.838], ["Al", 0.5035, 0.3492, 0.8448], ["O", 0.8488, 0.8804, 0.818], ["O", 0.0655, 0.9439, 0.508], ["Al", 0.4559, 0.768, 0.5996], ["Al", 0.3661, 0.9516, 0.5334], ["O", 0.9895, 0.3962, 0.7], ["O", 0.5989, 0.2923, 0.7301], ["Al", 0.1074, 0.4101, 0.7303], ["O", 0.0565, 0.3187, 0.9275], ["O", 0.7464, 0.7084, 0.8424], ["Al", 0.8546, 0.5922, 0.9251], ["Ta", 0.1661, 0.6914, 0.7168], ["Al", 0.5342, 0.2848, 0.5941], ["O", 0.6222, 0.4141, 0.8627], ["Ta", 0.4598, 0.2875, 0.7421], ["Al", 0.8174, 0.313, 0.7851], ["O", 0.974, 0.5426, 0.8011], ["O", 0.8922, 0.2914, 0.9827], ["O", 0.6732, 0.5168, 0.6061], ["Al", 0.8255, 0.927, 0.8657], ["O", 0.645, 0.1878, 0.8994], ["O", 0.8792, 0.3689, 0.4914], ["O", 0.1846, 0.9922, 0.8832], ["Al", 0.1177, 0.5983, 0.5608], ["Ta", 0.5083, 0.732, 0.7782], ["O", 0.5074, 0.6682, 0.7269], ["O", 0.8396, 0.5799, 0.7061], ["Al", 0.6119, 0.0049, 0.6035], ["O", 0.8058, 0.1862, 0.5198], ["O", 0.4833, 0.0184, 0.5193], ["O", 0.8546, 0.7125, 0.7676], ["O", 0.3254, 0.8968, 0.4895], ["Al", 0.6988, 0.0428, 0.9058], ["Al", 0.0025, 0.4182, 0.5775], ["O", 0.3954, 0.91, 0.9768], ["O", 0.7572, 0.2694, 0.8295], ["O", 0.2486, 0.0591, 0.7397], ["O", 0.8316, 0.4189, 0.7505], ["O", 0.6318, 0.9103, 0.6931], ["Al", 0.7546, 0.4035, 0.6107], ["O", 0.6717, 0.2898, 0.6046], ["O", 0.3461, 0.6747, 0.5999], ["O", 0.2726, 0.4205, 0.8928], ["O", 0.4716, 0.3065, 0.6411], ["Ta", 0.857, 0.5679, 0.7703], ["O", 0.3918, 0.1746, 0.7778], ["O", 0.4979, 0.2192, 0.9527], ["O", 0.1472, 0.7161, 0.77], ["O", 0.2841, 0.4594, 0.6332], ["O", 0.1868, 0.7216, 0.924], ["Al", 0.6705, 0.774, 0.922], ["Al", 0.0115, 0.0745, 0.6736], ["O", 0.413, 0.4384, 0.8289], ["O", 0.5654, 0.825, 0.9506], ["O", 0.1388, 0.5435, 0.7194], ["Al", 0.7681, 0.7794, 0.7989], ["O", 0.7261, 0.0182, 0.6339], ["O", 0.7214, 0.8891, 0.8965], ["O", 0.489, 0.4187, 0.5782], ["O", 0.7817, 0.0515, 0.7158], ["Al", 0.0239, 0.9068, 0.555], ["O", 0.1502, 0.8767, 0.5805], ["O", 0.9986, 0.137, 0.721], ["Al", 0.683, 0.1678, 0.7244], ["O", 0.856, 0.3991, 0.5746], ["O", 0.705, 0.3528, 0.9378], ["Al", 0.2862, 0.7441, 0.8923], ["Al", 0.7212, 0.3171, 0.8813], ["O", 0.3599, 0.7005, 0.7822], ["O", 0.148, 0.0615, 0.68], ["O", 0.6769, 0.714, 0.6506], ["O", 0.597, 0.6764, 0.8936], ["O", 0.2376, 0.2042, 0.9191], ["Al", 0.8684, 0.1778, 0.8451], ["O", 0.2443, 0.8323, 0.7104], ["Al", 0.2666, 0.6004, 0.6319], ["O", 0.1092, 0.3673, 0.8539], ["O", 0.2705, 0.273, 0.5871], ["O", 0.5629, 0.479, 0.5053], ["O", 0.8575, 0.2764, 0.8912], ["O", 0.8062, 0.3847, 0.6573], ["O", 0.9449, 0.0225, 0.5689], ["Al", 0.523, 0.1378, 0.7967], ["Al", 0.4961, 0.1414, 0.9062], ["O", 0.5099, 0.044, 0.8319], ["O", 0.8435, 0.6521, 0.6224], ["O", 0.464, 0.7618, 0.655], ["O", 0.1566, 0.6539, 0.6072], ["O", 0.5544, 0.6675, 0.5874], ["Al", 0.6389, 0.239, 0.9499], ["Al", 0.0445, 0.3066, 0.6648], ["O", 0.8875, 0.4704, 0.9459], ["O", 0.1937, 0.1974, 0.5109], ["Al", 0.4592, 0.9255, 0.9283], ["Al", 0.2101, 0.994, 0.5973], ["Al", 0.437, 0.6498, 0.6834], ["Al", 0.4398, 0.9363, 0.8142], ["Al", 0.9863, 0.1522, 0.5903], ["O", 0.9433, 0.277, 0.8057], ["O", 0.9119, 0.8921, 0.9761], ["O", 0.6153, 0.1242, 0.4781], ["O", 0.4284, 0.9821, 0.6961], ["O", 0.1496, 0.2885, 0.7016], ["Al", 0.5381, 0.9656, 0.7275], ["O", 0.075, 0.3824, 0.6228], ["O", 0.5428, 0.6333, 0.8222], ["Al", 0.5883, 0.819, 0.6576], ["Al", 0.3378, 0.314, 0.9192], ["O", 0.7913, 0.0636, 0.8651], ["Al", 0.8051, 0.6861, 0.6714], ["Ta", 0.0881, 0.2538, 0.8191], ["O", 0.1444, 0.5119, 0.9483], ["O", 0.9435, 0.9367, 0.8926], ["Ta", 0.6746, 0.5814, 0.8516], ["O", 0.438, 0.2636, 0.8829], ["O", 0.5663, 0.0198, 0.9205], ["O", 0.6494, 0.7863, 0.7748], ["Al", 0.2233, 0.1695, 0.5586], ["Al", 0.9171, 0.3362, 0.9332], ["O", 0.1127, 0.1817, 0.9937], ["O", 0.2945, 0.6415, 0.6816], ["O", 0.2157, 0.5581, 0.8237], ["Al", 0.0945, 0.6238, 0.9228], ["O", 0.6714, 0.0518, 0.5587], ["Al", 0.4001, 0.4151, 0.6609], ["Al", 0.6984, 0.6578, 0.5999], ["Al", 0.5176, 0.1857, 0.6618], ["O", 0.0309, 0.0818, 0.929], ["O", 0.3857, 0.0505, 0.904], ["Al", 0.1313, 0.4259, 0.9049], ["Al", 0.3213, 0.5072, 0.8546], ["O", 0.74, 0.5364, 0.8015], ["Al", 0.2718, 0.1109, 0.7899], ["O", 0.5868, 0.0853, 0.7516], ["O", 0.192, 0.6934, 0.5332], ["O", 0.7658, 0.6986, 0.5549], ["O", 0.0663, 0.9514, 0.8265], ["Al", 0.776, 0.9535, 0.6787], ["Al", 0.898, 0.677, 0.5749], ["Al", 0.8811, 0.1071, 0.7465], ["O", 0.481, 0.8162, 0.8323], ["O", 0.5629, 0.8781, 0.6093], ["O", 0.9992, 0.2738, 0.5597], ["O", 0.8326, 0.9566, 0.507], ["O", 0.7941, 0.2182, 0.7492], ["O", 0.0451, 0.7491, 0.6946], ["O", 0.9711, 0.9219, 0.7463], ["Al", 0.48, 0.7156, 0.868], ["O", 0.7745, 0.7008, 0.9452], ["O", 0.9583, 0.7876, 0.5574], ["Al", 0.5339, 0.5345, 0.6024], ["O", 0.3443, 0.364, 0.9667], ["Al", 0.8747, 0.2979, 0.5367], ["Al", 0.8579, 0.4392, 0.6985], ["O", 0.8984, 0.0774, 0.7967], ["O", 0.7943, 0.0513, 0.9458], ["Ta", 0.2818, 0.9656, 0.6939], ["O", 0.5378, 0.1249, 0.6141]]}, "definitions": "The barrier for holes is the channel's valence edge less the insulator's, and that for electrons is the insulator's conduction edge less the channel's. By our own rule, the glass's valence edge passes over one filled level for every 20 anions, which in oxides usually puts it 0.2 to 0.7 eV under the highest, and with nitrogen can put it further. Its conduction edge passes over up to as many empty levels that are spread over fewer than ten atoms.", "notes_on_the_results": {"caveats": ["The channel has next to no gap in this calculation, and any that the real one has would lower the barrier for electrons."]}, "run_times": ["r²SCAN and HSE06 on the channel's crystal in our DFT code (8 atoms): 296 s on 16 vCPUs (Intel Xeon).", "melt, quench and vibrations of the glass with PET-MAD, 6 runs (120 atoms): 1,662 to 2,682 s each on 4 vCPUs (AMD EPYC).", "r²SCAN relaxation of the glass in our DFT code, 6 runs (120 atoms): 97 to 299 s each on 16 vCPUs (AMD EPYC, Intel Xeon).", "levels of the glass in our DFT code, once with HSE06 and twice with dielectric-dependent PBE0, 6 runs (120 atoms): 149 to 371 s each on 16 vCPUs (AMD EPYC, Intel Xeon).", "melt and quench of the insulator on the channel with PET-MAD, 10 runs (292 atoms): 1,198 to 2,751 s each on 16 vCPUs (AMD EPYC).", "r²SCAN relaxation of the stack in our DFT code, 10 runs (292 atoms): 301 to 688 s each on 16 vCPUs (AMD EPYC, Intel Xeon)."]}